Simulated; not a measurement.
{"material": "amorphous Zr₆₇Ni₂₆Al₇", "nominal_atomic_percent": {"Al": 7.0, "Ni": 26.0, "Zr": 67.0}, "how_its_cells_were_made": "The learned potential PET-MAD-S 1.6 cooled 6 melts of about 100 atoms (starting temperature 2100 to 2300 K) at 23 to 25 K/ps, with its pressure corrected to DFT's, to 45% of their starting temperature, and then to 300 K in a few ps. VASP, in r²SCAN at one k-point, without spin, then relaxed each glass's atoms and volume at 0 K. So fast a quench leaves more disorder than a real glass has, and the composition may really crystallise or unmix.", "cell": "Number 2 of 6. One cell's values scatter about the glass's.", "atoms_in_the_cell": {"Al": 8, "Ni": 26, "Zr": 68}, "structure": {"method": "A learned potential's quench, relaxed in r²SCAN by VASP.", "cubic_cell_side_angstrom": 12.519, "positions_angstrom": {"Al": [[6.24, 11.56, 6.19], [4.78, 7.04, 6.95], [0.92, 7.35, 9.89], [5.63, 12.08, 10.1], [10.27, 12.31, 3.93], [12.42, 3.55, 7.49], [11.34, 6.79, 4.74], [1.23, 11.71, 0.16]], "Ni": [[1.82, 11.19, 8.21], [0.67, 2.66, 2.79], [3.78, 7.78, 9.22], [8.02, 11.39, 4.57], [3.71, 0.13, 3.25], [8.9, 11.03, 2.22], [2.1, 3.49, 6.53], [7.2, 2.87, 7.09], [9.76, 2.28, 3.61], [5.7, 6.76, 11.21], [1.24, 7.11, 5.39], [0.22, 6.56, 2.79], [11.82, 3.7, 0.53], [7.95, 6.15, 9.83], [6.87, 10.78, 8.45], [2.16, 4.97, 10.8], [8.26, 5.62, 1.71], [9.44, 9.62, 0.23], [9.12, 3.09, 1.16], [11.74, 8.79, 6.22], [6.55, 3.38, 1.46], [0.68, 8.74, 1.39], [3.32, 5.78, 5.16], [0.16, 2.07, 9.51], [2.62, 9.25, 0.18], [5.4, 1.23, 1.88]], "Zr": [[4.98, 8.82, 1.46], [9.26, 4.14, 8.89], [2.68, 1.47, 1.53], [4.44, 0.85, 7.49], [9.85, 9.47, 4.4], [8.58, 1.26, 5.79], [0.23, 6.51, 0.2], [5.87, 2.58, 9.42], [2.8, 3.13, 9.09], [0.54, 9.09, 4.03], [2.32, 5.78, 7.84], [12.02, 11.41, 6.2], [0.96, 2.26, 11.81], [3.85, 8.63, 4.77], [1.33, 0.9, 7.44], [8.08, 0.72, 9.25], [7.62, 8.64, 2.52], [6.73, 1.4, 12.12], [10.02, 4.27, 5.88], [8.02, 0.91, 2.36], [12.18, 12.15, 10.22], [10.36, 7.16, 10.12], [1.0, 4.73, 4.55], [11.78, 1.94, 5.15], [5.12, 5.32, 9.31], [10.67, 1.23, 8.06], [6.98, 8.77, 5.7], [9.94, 5.25, 12.3], [1.85, 8.78, 7.22], [7.31, 4.36, 11.58], [4.26, 3.85, 3.04], [5.61, 6.42, 4.06], [2.94, 0.49, 10.35], [2.67, 10.37, 2.47], [10.53, 7.75, 1.81], [8.62, 6.52, 4.21], [11.44, 10.67, 1.84], [12.25, 4.61, 10.17], [7.33, 5.42, 6.83], [9.47, 7.68, 7.18], [5.27, 9.34, 10.95], [7.66, 3.82, 3.81], [5.85, 11.17, 3.21], [7.87, 7.7, 12.08], [11.85, 9.38, 11.67], [10.09, 2.38, 11.17], [2.2, 9.96, 10.36], [5.71, 1.53, 4.57], [5.68, 5.91, 1.15], [3.09, 11.41, 5.55], [4.45, 10.07, 7.96], [4.28, 11.73, 0.26], [9.65, 12.29, 12.09], [9.08, 10.87, 7.09], [3.2, 6.94, 11.78], [0.69, 12.25, 3.64], [11.8, 9.54, 8.68], [1.9, 4.45, 1.22], [2.69, 6.98, 2.5], [4.7, 3.89, 6.43], [6.81, 8.1, 8.75], [10.89, 4.49, 2.8], [9.01, 10.08, 10.07], [2.68, 1.88, 4.78], [7.14, 10.89, 0.15], [12.02, 6.36, 7.49], [4.24, 3.38, 12.0], [11.31, 1.33, 1.59]]}}, "density": {"method": "The volume that VASP's r²SCAN gave after the learned potential's quench.", "known_error": "Against 31 measured amorphous metals it was 3% high on average, and its root-mean-square error in a change was 9%.", "g_per_cm3": 6.72}, "resistivity": {"method": "Calculated by the Kubo–Greenwood formula, in r²SCAN without spin, by our plane-wave PAW DFT code, at 500 eV on a shifted 3×3×3 mesh. The formula's delta function is broadened to a half-width of 0.1 eV at 1/e of its height. The conductivity is averaged over the axes. The structure is VASP's relaxed one, with no thermal motion, so the temperature enters only by the Fermi function. Spin–orbit coupling, localisation beyond the cell, and a real sample's impurities, voids and surfaces are left out.", "known_error": "It narrowly missed our bar on 93 measured amorphous metals with under 40% of Mn, Fe and Co. It was about 10% low on average, and the root-mean-square error of the logarithm was 26% (32% among films), against 53% for one constant. By a split made afterwards, the 71 that are based on transition metals give 21% against 28%, with 83% of clearly different pairs in the right order, where our bar is 85%. All ten that measure over 300 µΩ cm came out at 0.4 to 0.7 of that. Only one of the 93 held nitrogen, and none was a boride or phosphide of an early transition metal.", "at_300_k_microohm_cm": 163.0, "at_other_broadenings_microohm_cm": {"0.05 eV": 163.0, "0.2 eV": 155.0, "0.4 eV": 153.0}, "notes_on_the_results": {"cautions": ["Among the checked alloys that were calculated at 100 to 200 µΩ cm, one constant did as well as this method (22%), so a small difference from another such alloy may not be real."]}}, "density_of_states": {"method": "Our sums over the same levels, in r²SCAN without spin, by our plane-wave PAW DFT code, each broadened by exp(−x²/s²) with s = 0.15 eV, and counting both spins.", "known_error": "It wasn't checked against measurements. A measured Sommerfeld coefficient is larger than the bare one, by the electrons' coupling to vibrations and spins.", "at_the_fermi_level_per_ev_and_atom": 0.95}, "run_times": ["r²SCAN ground state and Kubo–Greenwood sums in our DFT code (102 atoms): 466 s on 16 vCPUs (AMD EPYC)."]}